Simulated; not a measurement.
{"formula": "AgTaO(SeO3)2", "space_group": "Cmcm", "property": "lattice thermal conductivity", "of": {"temperature_K": 300}, "method": {"name": "the phonons' Boltzmann equation with three-phonon, four-phonon and isotope scattering, and wave-like tunnelling between branches, on forces from r²SCAN+rVV10", "program": "The DFT code, phono3py 4.13 and FourPhonon 1.3, with our own scripts for the force constants", "known_error": "Our test against measurement left out runs that failed such a check."}, "notes": ["An element's sites are numbered in the order in which the structure lists them.", "Wavevectors q are in the reciprocal axes of the conventional cell.", "The values leave out spin–orbit coupling.", "The remaining notes are on the crystal's structure and ground state.", "r²SCAN+rVV10 puts Cu's and Ag's filled d levels too high, so such a compound's gap is typically 0.8 to 1.5 eV too narrow, and can close.", "With spin–orbit coupling a gap in r²SCAN+rVV10 is usually too narrow, so it needn't be nearer the real one than the gap without."], "caution": "Some of these results are doubtful; see the notes after them.", "values": {"conductivity_W_per_m_K": null}, "structure": {"cell": {"a": 10.675, "b": 7.766, "c": 7.28}, "sites": [["Ag", "4a", 0, 0, 0], ["Ta", "4b", 0, 0.5, 0], ["Se", "8g", 0.2128, 0.2368, 0.25], ["O", "4c", 0, 0.5838, 0.25], ["O", "8g", 0.1469, 0.0425, 0.25], ["O", "16h", 0.1317, 0.3291, 0.0656]], "relaxed_in": "r²SCAN+rVV10", "starting_structure": "a measured one from the Crystallography Open Database"}, "ground_state": {"method": "r²SCAN+rVV10", "program": "dft", "energy_above_hull_meV_per_atom": 0, "magnetic_order": "none"}, "notes_on_the_results": {"notes": ["The conductivity isn't settled, since much of the heat would pass by tunnelling between modes, which this method overestimates in a crystal of weakly bound layers, chains or molecules.", "The solution itself came to 1.41 W/(m K), as a mean over directions. That and the figures below may be far off, and count as no values. The force constants were fitted to the forces in 64 randomly displaced supercells, with Born charges found by perturbation theory with r²SCAN.", "By direction, the solution came to 0.82 W/(m K) along a, 1.14 along b and 2.26 along c. The lowest isn't settled, since much of it is tunnelling between modes, which this method overestimates across weakly bound layers or chains.", "The heat capacity is 2.36 MJ/(m³ K). In displacements as large as classical thermal motion's, the cubic forces are 16% of the harmonic ones. The strongest bonds set that figure, which says little of a loosely held atom. Over all the modes, most of which carry little heat, the phonons' widths are on average 6.3% of their frequencies. Four-phonon collisions make 27% of the scattering of those that carry the heat.", "Half of the heat is carried by phonons below 80 cm⁻¹, and nine tenths below 588, in a spectrum that reaches 942. Half is carried by free paths of over 3.0 nm, in modes that hold 2.7% of the heat capacity. Half is carried by phonons that are faster than 2.2 km/s, and half by those that live longer than 1.4 ps. These medians follow whichever modes still carry the heat, so more scattering can raise them.", "By frequency, in steps of 100 cm⁻¹ from zero, the shares of the heat are 59, 16, 3, 3, 2, 7 and 7%, with 3% above 700. By branch, counted from the lowest at each wavevector, the first 6 carry 14, 12, 6, 3, 3 and 2%, and the other 60 together 61%.", "These are the 8 modes with the largest shares of the heat on this mesh of 250 wavevectors, each with its number of equivalent wavevectors, its frequency, speed and lifetime, and their joint share: branch 2 at q = (1/5, 0, 0), ×2, 17 cm⁻¹, 2.6 km/s, 40 ps, 3.9%; branch 10 at q = (0, 2/5, 1/5), ×4, 78 cm⁻¹, 5.1 km/s, 3.3 ps, 2.4%; branch 1 at q = (1/5, 1/5, 0), ×4, 15 cm⁻¹, 1.6 km/s, 23 ps, 2.1%; branch 3 at q = (1/5, 0, 0), ×2, 19 cm⁻¹, 3.0 km/s, 15 ps, 1.9%; branch 1 at q = (1/5, 1/5, 1/5), ×8, 26 cm⁻¹, 1.7 km/s, 9.1 ps, 1.7%; branch 3 at q = (0, 1/5, 0), ×2, 27 cm⁻¹, 2.8 km/s, 7.6 ps, 1.4%; branch 1 at q = (1/5, 0, 0), ×2, 15 cm⁻¹, 2.2 km/s, 19 ps, 1.3%; branch 1 at q = (0, 1/5, 0), ×2, 21 cm⁻¹, 2.3 km/s, 10 ps, 1.2%. The modes nearest Γ also stand for the longer waves that the mesh misses, so their shares, and those of the lowest frequencies, depend on the mesh. The four-phonon rates are sampled at random, so the lifetime and share of a mode that is scattered mostly that way can be far off.", "It would be 32% higher without four-phonon scattering, the same with one isotope of each element, and 1% lower by relaxation times, which treat every collision as resisting the flow. Tunnelling between modes gives 31% of it, or 0.44 W/(m K), which is left out of the shares of the heat above. Our own correction for the longest sound waves, which phono3py's mesh samples poorly, gives 6% of the conductivity. In grains of 100 nm, whose walls scatter every phonon, it is 1.32 W/(m K), or 94% as much. Of the heat in those grains, tunnelling aside, half is carried below 83 cm⁻¹ and nine tenths below 599, and the lowest three branches carry 27%. Tunnelling isn't calculated again for the mean values without four-phonon scattering, with one isotope of each element and in grains, but is held at 0.44 W/(m K).", "By the fitted force constants, the lowest optical mode at Γ is 30 cm⁻¹, with 78% of its kinetic energy on Ag and 20% on Ta; and the lowest mode of the waves that double the cell, at the zone-boundary point q = (1, 0, 0), is 24 cm⁻¹, with 68% of its kinetic energy on O (55% on O3 and 11% on O2) and 32% on Se. Under 40 cm⁻¹ the fit can be off by tens of cm⁻¹, and can hide a weak instability.", "At 300 K its phonons are strongly damped. Heat then also shifts their frequencies, which is left out, and can change the value by a third or more.", "Its harmonic spectrum, by frozen waves, leaves it unsettled whether any mode is imaginary. The lowest came out at 11i cm⁻¹ at q = (0, 2/3, 0)."]}, "run_times": {"this_property": ["Drawing of randomly displaced supercells: 2 s on 4 vCPUs (AMD EPYC).", "r²SCAN+rVV10 single point, 68 runs: from 7 s (66 atoms, 4 k-points) to 41 s (110 atoms, 2×2×2 k-mesh) on 16 vCPUs (AMD EPYC), summing to 21 min.", "r²SCAN DFPT permittivity and Born charges with their ground state (22 atoms, 48 k-points, further k-points of its own for the field's response): 30 s on 16 vCPUs (AMD EPYC).", "phono3py and FourPhonon, phonon Boltzmann transport with three-phonon scattering and randomly sampled four-phonon processes, after a fit of force constants to given forces (22 atoms, 250 three-phonon q-points): 4.2 min on 16 vCPUs (AMD EPYC).", "Together these used 7.0 vCPU-hours."]}}